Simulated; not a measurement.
{"formula": "MnTiO3", "space_group": "R-3c", "property": "Bader charges", "method": {"name": "r²SCAN+U (U = 1.7 eV on Mn and 1.4 eV on Ti), with Bader's analysis of the density", "program": "our DFT code", "known_error": "In our tests on over 100 crystals, our DFT code's and VASP's mean charges of an element differed by 0.01 e in the median, and by about 0.3 e at most, in perchlorates, where our DFT code's match a calculation with all the electrons."}, "notes": ["A Bader charge is not an oxidation state: in a salt it's usually smaller, and in an alloy it also counts how the atoms share the space.", "Our own script averages the atoms' charges, and gives any maximum of the density on a bond between two like atoms of a non-metal or metalloid to those atoms.", "The remaining notes are on the crystal's structure and ground state.", "In our tests on oxides of divalent Mn or Ni, the gap in r²SCAN with a U was mostly too narrow, by up to 1.8 eV.", "r²SCAN+U can choose the wrong magnetic order, or give one to a crystal that really has none."], "caution": "The crystal's structure or ground state is in some doubt; see the notes after the results.", "structure": {"cell": {"a": 5.254, "c": 13.3}, "sites": [["Mn", "6a", 0, 0, 0.25], ["Ti", "6b", 0, 0, 0], ["O", "18e", 0.3916, 0, 0.25]], "relaxed_in": "r²SCAN+U (U = 1.7 eV on Mn and 1.4 eV on Ti)", "starting_structure": "a calculated one from the Open Quantum Materials Database"}, "values": {"mean_charges_e": {"Mn": 1.54, "Ti": 2.4, "O": -1.31}, "mean_basin_volumes_Å3": {"Mn": 10.4, "Ti": 6.7, "O": 12.0}}, "ground_state": {"method": "r²SCAN+U", "program": "our DFT code", "energy_above_hull_meV_per_atom": 75, "magnetic_order": "antiferromagnetic"}, "notes_on_the_results": {"notes": ["The remaining notes are on the crystal's structure and ground state.", "The crystal lies 75 meV per atom above another structure of this formula, a measured one (COD 9007384) in space group R-3.", "In its magnetic order, a distortion strains the crystal by up to 0.2% and shifts atoms by up to 0.02 Å, which is averaged out in the structure that is given."]}, "run_times": {"this_property": ["Our DFT code, r²SCAN+U single point with Bader charges (20 atoms, 216 k-points, spin-polarised): 22 s on 16 vCPUs (Intel Xeon)."]}}